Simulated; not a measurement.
{"material": "Sb(0001) on Si-ended RuSi(111) (caesium chloride structure)", "family": "metal films on silicides and a germanide", "design": {"metal": "Sb(0001)", "substrate": "RuSi(111):Si"}, "interface": "Sb(0001) on Si-ended RuSi(111) (caesium chloride structure)", "metal_structure": "α-arsenic", "model": "A clean film on a clean face, at 0 K. It is strained to a common cell with at least six of its atoms to a layer, and never to a smaller one or a multiple of that, even where the two lattices match, so it usually meets the face at many different sites. The work of adhesion is the work to part them, or twice the metal's surface energy if that is less. The contact angle follows from it by the Young–Dupré equation.", "method": "r²SCAN+rVV10 with PAW at 450 eV, in the DFT code. The learned potential PET-MAD searched for the face's reconstruction and the film's placing, and DFT relaxed the lowest that it found, with the ceramic's lower half held and the film's outer layers rigid. There is no dipole correction. The metal's surface energy is for the film's own strain, by r²SCAN+rVV10, with its own PAW datasets and a smooth cutoff centred on 300 eV. The crystal was strained in the plane as the film is, and its planes' spacing was relaxed. A slab of eight such planes, with one cell in the plane and so no room to reconstruct, was relaxed, and counted from that crystal. With no strain that method gives 0.29 J/m², against 0.30 at 450 eV in the DFT code. Each material's crystal, the ceramic's surface energy and an insulator's band edges were calculated once beforehand, and aren't among this design's timed runs. The crystals and edges are from the DFT code, and a surface energy whose method isn't given above is from the DFT code.", "check_against_measurements": {"summary": "No measurement of wetting was found for these crystals, so the values are unchecked. On insulating oxides and halides, the same method's changes were 0.73 J/m² off, against 0.84 for predicting none.", "properties": {}}, "warnings": ["This face's ending names its highest atoms, or an ionic crystal's highest cation, which needn't make up its whole outer plane."], "caution": "Some of these results are doubtful; see the notes after them.", "work_of_adhesion_J_per_m2": 0.43, "work_to_part_J_per_m2": 0.7, "work_to_part_before_sides_relax_J_per_m2": 0.93, "work_to_part_by_PET_MAD_J_per_m2": 0.4, "given_back_as_sides_relax_J_per_m2": {"film": 0.13, "ceramic": 0.1}, "contact_angle_degrees": 0, "metal_surface_energy_J_per_m2": 0.21, "ceramic_surface_energy_mean_of_both_faces_J_per_m2": 2.55, "first_layer_above_highest_ceramic_atom_angstrom": 2.3, "first_layer_to_nearest_ceramic_atom": {"Sb–Ru": {"least_angstrom": 2.78, "mean_angstrom": 3.44, "film_atoms": 7, "film_atoms_near_the_least": 3, "near_means_within_angstrom": 0.35}, "Sb–Si": {"least_angstrom": 2.7, "mean_angstrom": 2.83, "film_atoms": 7, "film_atoms_near_the_least": 6, "near_means_within_angstrom": 0.35}}, "in_the_top_angstrom_of_a_cell_of_the_bare_face": "1 Si and 1 Ru", "area_angstrom2": 102.5, "film_principal_strains": [-0.0497, -0.0497], "angle_as_laid_between_film_shortest_in_plane_bond_and_face_shortest_repeat_degrees": 21.8, "k_mesh": [3, 3, 1], "crystals": ["RuSi is indexed in Pm-3m, with a = 2.908 Å, as DFT relaxed it. It started from the Materials Project's entry mp-381, which PET-MAD relaxed first.", "Sb is indexed in R-3m, with a = 4.328 Å, c = 11.344 Å, as DFT relaxed it. It started from the Crystallography Open Database's entry 9009655, which PET-MAD relaxed first."], "structure_relaxed_by_PET_MAD": {"cell_angstrom": [[-10.282, 3.562, 0.0], [-8.225, -7.123, 0.0], [0.0, 0.0, 30.214]], "elements": ["Ru", "Ru", "Ru", "Ru", "Ru", "Ru", "Ru", "Si", "Si", "Si", "Si", "Si", "Si", "Si", "Ru", "Ru", "Ru", "Ru", "Ru", "Ru", "Ru", "Si", "Si", "Si", "Si", "Si", "Si", "Si", "Ru", "Ru", "Ru", "Ru", "Ru", "Ru", "Ru", "Si", "Si", "Si", "Si", "Si", "Si", "Si", "Ru", "Ru", "Ru", "Ru", "Ru", "Ru", "Ru", "Si", "Si", "Si", "Si", "Si", "Si", "Si", "Ru", "Ru", "Ru", "Ru", "Ru", "Ru", "Ru", "Si", "Si", "Si", "Si", "Si", "Si", "Si", "Sb", "Sb", "Sb", "Sb", "Sb", "Sb", "Sb", "Sb", "Sb", "Sb", "Sb", "Sb", "Sb", "Sb", "Sb", "Sb", "Sb", "Sb", "Sb", "Sb", "Sb", "Sb", "Sb", "Sb", "Sb", "Sb", "Sb", "Sb", "Sb", "Sb", "Sb", "Sb", "Sb", "Sb", "Sb", "Sb", "Sb", "Sb", "Sb", "Sb", "Sb", "Sb"], "positions_angstrom": [[-10.282, -1.187, 5.5], [-8.226, 2.374, 5.5], [-6.169, -1.187, 5.5], [-12.338, -4.749, 5.5], [-2.056, -1.187, 5.5], [-8.226, -4.749, 5.5], [-14.395, -1.187, 5.5], [-14.395, -3.562, 6.13], [-12.338, -0.0, 6.13], [-10.282, -3.562, 6.13], [-8.226, -0.0, 6.13], [-6.169, -3.562, 6.13], [-4.113, -0.0, 6.13], [-0.0, -0.0, 6.13], [-12.338, -2.374, 7.111], [-10.282, 1.187, 7.111], [-8.225, -2.374, 7.111], [-6.169, 1.187, 7.111], [-4.113, -2.374, 7.111], [-10.282, -5.936, 7.111], [-16.451, -2.374, 7.111], [-10.282, -1.187, 7.823], [-8.225, 2.374, 7.823], [-6.169, -1.187, 7.823], [-12.338, -4.749, 7.823], [-2.056, -1.187, 7.823], [-8.225, -4.749, 7.823], [-14.394, -1.187, 7.823], [-14.394, -3.562, 8.686], [-12.338, 0.0, 8.686], [-10.282, -3.562, 8.686], [-8.225, -0.0, 8.686], [-6.169, -3.562, 8.686], [-4.113, -0.0, 8.686], [0.0, 0.0, 8.686], [-12.337, -2.372, 9.506], [-10.282, 1.181, 9.5], [-8.23, -2.375, 9.504], [-6.182, 1.192, 9.497], [-4.115, -2.39, 9.493], [-10.272, -5.932, 9.492], [-16.453, -2.376, 9.5], [-10.277, -1.182, 10.386], [-8.281, 2.344, 10.334], [-6.227, -1.221, 10.339], [-12.342, -4.694, 10.334], [-1.997, -1.225, 10.339], [-8.22, -4.699, 10.328], [-14.361, -1.218, 10.322], [-14.388, -3.556, 11.345], [-12.354, -0.009, 11.301], [-10.275, -3.573, 11.297], [-8.225, 0.008, 11.305], [-6.176, -3.567, 11.333], [-4.116, -0.002, 11.226], [-8.224, -7.133, 11.329], [-12.333, -2.353, 12.101], [-10.28, 1.165, 12.147], [-8.253, -2.384, 12.127], [-6.172, 1.183, 11.915], [-4.115, -2.375, 11.904], [-10.286, -5.943, 11.902], [-16.454, -2.38, 11.933], [-10.287, -1.208, 12.756], [-8.21, 2.416, 12.752], [-6.011, -1.109, 12.761], [-12.344, -4.931, 12.761], [-2.198, -1.1, 12.756], [-8.224, -4.804, 12.754], [-14.434, -1.18, 12.747], [-10.99, 1.08, 14.821], [-14.885, -0.567, 15.308], [-18.818, -2.093, 15.319], [-22.558, -3.622, 15.199], [-18.104, 1.805, 14.815], [-22.103, 0.456, 14.78], [-15.499, -4.739, 15.282], [-13.304, 1.315, 16.753], [-17.322, -0.178, 16.794], [-21.198, -1.698, 16.851], [-24.949, -3.454, 16.806], [-20.505, 2.31, 16.383], [-13.924, -2.819, 16.75], [-17.883, -4.389, 16.801], [-8.766, 0.586, 19.422], [-12.585, -0.941, 19.422], [-16.404, -2.467, 19.422], [-20.223, -3.994, 19.422], [-15.816, 1.603, 19.422], [-19.635, 0.077, 19.422], [-23.454, -1.45, 19.422], [-11.116, 0.925, 20.933], [-14.935, -0.602, 20.933], [-18.754, -2.128, 20.933], [-22.573, -3.654, 20.933], [-18.167, 1.942, 20.933], [-21.986, 0.416, 20.933], [-15.523, -4.672, 20.933], [-13.466, 1.264, 23.204], [-17.285, -0.262, 23.204], [-21.104, -1.789, 23.204], [-24.923, -3.315, 23.204], [-20.517, 2.282, 23.204], [-14.054, -2.806, 23.204], [-17.873, -4.333, 23.204], [-8.766, 0.586, 24.714], [-12.585, -0.941, 24.714], [-16.404, -2.467, 24.714], [-20.223, -3.994, 24.714], [-15.816, 1.603, 24.714], [-19.635, 0.077, 24.714], [-23.454, -1.45, 24.714]]}, "structure_relaxed_by_DFT": {"cell_angstrom": [[-10.282, 3.562, 0.0], [-8.225, -7.123, 0.0], [0.0, 0.0, 30.214]], "elements": ["Ru", "Ru", "Ru", "Ru", "Ru", "Ru", "Ru", "Si", "Si", "Si", "Si", "Si", "Si", "Si", "Ru", "Ru", "Ru", "Ru", "Ru", "Ru", "Ru", "Si", "Si", "Si", "Si", "Si", "Si", "Si", "Ru", "Ru", "Ru", "Ru", "Ru", "Ru", "Ru", "Si", "Si", "Si", "Si", "Si", "Si", "Si", "Ru", "Ru", "Ru", "Ru", "Ru", "Ru", "Ru", "Si", "Si", "Si", "Si", "Si", "Si", "Si", "Ru", "Ru", "Ru", "Ru", "Ru", "Ru", "Ru", "Si", "Si", "Si", "Si", "Si", "Si", "Si", "Sb", "Sb", "Sb", "Sb", "Sb", "Sb", "Sb", "Sb", "Sb", "Sb", "Sb", "Sb", "Sb", "Sb", "Sb", "Sb", "Sb", "Sb", "Sb", "Sb", "Sb", "Sb", "Sb", "Sb", "Sb", "Sb", "Sb", "Sb", "Sb", "Sb", "Sb", "Sb", "Sb", "Sb", "Sb", "Sb", "Sb", "Sb", "Sb", "Sb", "Sb", "Sb"], "positions_angstrom": [[-10.282, -1.187, 5.5], [-8.226, 2.374, 5.5], [-6.169, -1.187, 5.5], [-12.338, -4.749, 5.5], [-2.056, -1.187, 5.5], [-8.226, -4.749, 5.5], [-14.395, -1.187, 5.5], [-14.395, -3.562, 6.13], [-12.338, -0.0, 6.13], [-10.282, -3.562, 6.13], [-8.226, -0.0, 6.13], [-6.169, -3.562, 6.13], [-4.113, -0.0, 6.13], [-0.0, -0.0, 6.13], [-12.338, -2.374, 7.111], [-10.282, 1.187, 7.111], [-8.225, -2.374, 7.111], [-6.169, 1.187, 7.111], [-4.113, -2.374, 7.111], [-10.282, -5.936, 7.111], [-16.451, -2.374, 7.111], [-10.282, -1.187, 7.823], [-8.225, 2.374, 7.823], [-6.169, -1.187, 7.823], [-12.338, -4.749, 7.823], [-2.056, -1.187, 7.823], [-8.225, -4.749, 7.823], [-14.394, -1.187, 7.823], [-14.394, -3.562, 8.686], [-12.338, 0.0, 8.686], [-10.282, -3.562, 8.686], [-8.225, 0.0, 8.686], [-6.169, -3.562, 8.686], [-4.113, 0.0, 8.686], [0.0, 0.0, 8.686], [-12.34, -2.363, 9.494], [-10.27, 1.183, 9.495], [-8.234, -2.382, 9.494], [-6.182, 1.19, 9.479], [-4.109, -2.389, 9.479], [-10.271, -5.928, 9.478], [-16.45, -2.375, 9.477], [-10.279, -1.185, 10.379], [-8.246, 2.355, 10.32], [-6.213, -1.215, 10.343], [-12.338, -4.699, 10.338], [-2.011, -1.216, 10.342], [-8.229, -4.722, 10.319], [-14.369, -1.197, 10.316], [-14.388, -3.556, 11.28], [-12.333, -0.01, 11.255], [-10.276, -3.557, 11.253], [-8.233, -0.001, 11.26], [-6.174, -3.563, 11.278], [-4.11, -0.003, 11.175], [-8.221, -7.132, 11.271], [-12.364, -2.356, 12.063], [-10.253, 1.203, 12.075], [-8.228, -2.41, 12.072], [-6.171, 1.186, 11.9], [-4.108, -2.383, 11.9], [-10.279, -5.934, 11.896], [-16.448, -2.375, 11.9], [-10.278, -1.196, 12.773], [-8.192, 2.423, 12.769], [-5.998, -1.102, 12.758], [-12.343, -4.931, 12.752], [-2.204, -1.094, 12.761], [-8.203, -4.808, 12.77], [-14.446, -1.184, 12.769], [-11.047, 1.066, 14.75], [-14.9, -0.533, 15.352], [-18.832, -2.086, 15.339], [-22.576, -3.61, 15.287], [-18.14, 1.844, 14.742], [-22.109, 0.487, 14.728], [-15.509, -4.709, 15.329], [-13.326, 1.333, 16.838], [-17.357, -0.112, 16.746], [-21.208, -1.637, 16.861], [-24.989, -3.44, 16.834], [-20.517, 2.324, 16.33], [-13.903, -2.8, 16.737], [-17.95, -4.417, 16.752], [-8.761, 0.596, 19.374], [-12.58, -0.931, 19.374], [-16.399, -2.457, 19.374], [-20.218, -3.984, 19.374], [-15.811, 1.613, 19.374], [-19.63, 0.087, 19.374], [-23.449, -1.44, 19.374], [-11.111, 0.935, 20.884], [-14.93, -0.592, 20.884], [-18.749, -2.118, 20.884], [-22.568, -3.644, 20.884], [-18.161, 1.952, 20.884], [-21.98, 0.426, 20.884], [-15.517, -4.662, 20.884], [-13.461, 1.274, 23.156], [-17.28, -0.252, 23.156], [-21.099, -1.779, 23.156], [-24.918, -3.305, 23.156], [-20.511, 2.292, 23.156], [-14.048, -2.796, 23.156], [-17.867, -4.323, 23.156], [-8.761, 0.596, 24.666], [-12.58, -0.931, 24.666], [-16.399, -2.457, 24.666], [-20.218, -3.984, 24.666], [-15.811, 1.613, 24.666], [-19.63, 0.087, 24.666], [-23.449, -1.44, 24.666]]}, "work_of_adhesion_is_capped": "The calculated work to part is larger than the metal's own work of cohesion, so the work of adhesion is the latter. The work to part is the interface's, and a margin of under about 0.1 J/m² doesn't settle which would break first.", "notes_on_the_results": {"warnings": ["To fit the cell, the film's area is reduced by over 5%. The metal's surface energy is that strained film's. The comparison with measurements used unstrained ones, so it doesn't test this one.", "The work to part, the contact angle and any cap on the work of adhesion are the strained film's too. A thick film or a drop would shed the strain, and its values would need a less strained cell."]}, "run_times": ["search of a film's placings with PET-MAD (112 atoms): 109 s on 16 vCPUs (AMD EPYC).", "r²SCAN+rVV10 relaxation of a slab, 5 runs (42 to 112 atoms): 71 to 740 s each on 16 vCPUs (AMD EPYC, Intel Xeon).", "r²SCAN+rVV10 relaxation of a metal's crystal and slab, 2 runs (8 atoms): 34 to 47 s each on 16 vCPUs (Intel Xeon)."]}